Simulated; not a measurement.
{"formula": "K2RhN2", "space_group": "P-3m1", "property": "Bader charges", "method": {"name": "r²SCAN, with Bader's analysis of the density", "program": "our DFT code", "known_error": "In our tests on over 100 crystals, our DFT code's and VASP's mean charges of an element differed by 0.01 e in the median, and by about 0.3 e at most, in perchlorates, where our DFT code's match a calculation with all the electrons."}, "notes": ["A Bader charge is not an oxidation state: in a salt it's usually smaller, and in an alloy it also counts how the atoms share the space.", "Our own script averages the atoms' charges, and gives any maximum of the density on a bond between two like atoms of a non-metal or metalloid to those atoms.", "Electrons between the atoms, as in an electride, count as an atom's unless the density has a maximum there."], "values": {"mean_charges_e": {"K": 0.78, "Rh": -0.26, "N": -0.65}, "mean_basin_volumes_Å3": {"K": 23.1, "Rh": 36.4, "N": 15.3}}, "structure": {"cell": {"a": 5.149, "c": 4.925}, "sites": [["K", "2d", "1/3", "2/3", 0.2923], ["Rh", "1a", 0, 0, 0], ["N", "2c", 0, 0, 0.3763]], "relaxed_in": "r²SCAN", "starting_structure": "a calculated one, made by putting other elements into a structure from the Materials Project or the Crystallography Open Database and relaxing it with the learned potential PET-OMat"}, "ground_state": {"method": "r²SCAN", "program": "our DFT code", "energy_above_hull_meV_per_atom": 0, "magnetic_order": "none"}, "run_times": {"this_property": ["Our DFT code, r²SCAN single point with Bader charges (5 atoms, 900 k-points): 14 s on 4 vCPUs (Intel Xeon)."]}}